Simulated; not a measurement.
{"formula": "Ca13Nb3Si8O36", "space_group": "P1", "property": "Bader charges", "method": {"name": "r²SCAN, with Bader's analysis of the density", "program": "our DFT code", "known_error": "In our tests on over 100 crystals, our DFT code's and VASP's mean charges of an element differed by 0.01 e in the median, and by about 0.3 e at most, in perchlorates, where our DFT code's match a calculation with all the electrons."}, "notes": ["Sites are numbered by element in the order of the structure's list, and are given only where an element's atoms differ by 0.05 e or more.", "A Bader charge is not an oxidation state: in a salt it's usually smaller, and in an alloy it also counts how the atoms share the space.", "Our own script averages the atoms' charges, and gives any maximum of the density on a bond between two like atoms of a non-metal or metalloid to those atoms.", "The remaining notes are on the crystal's structure and ground state.", "r²SCAN can choose the wrong magnetic order, or give one to a crystal that really has none."], "caution": "The crystal's structure or ground state is in some doubt; see the notes after the results.", "values": {"mean_charges_e": {"Ca": 1.63, "Nb": 2.74, "Si": 3.31, "O": -1.55}, "charges_of_unlike_sites_e": {"Ca1": 1.64, "Ca2": 1.64, "Ca3": 1.6, "Ca4": 1.62, "Ca5": 1.6, "Ca6": 1.64, "Ca7": 1.63, "Ca8": 1.62, "Ca9": 1.64, "Ca10": 1.6, "Ca11": 1.62, "Ca12": 1.65, "Ca13": 1.64, "Nb1": 2.5, "Nb2": 2.89, "Nb3": 2.85, "O1": -1.29, "O2": -1.59, "O3": -1.57, "O4": -1.56, "O5": -1.63, "O6": -1.64, "O7": -1.63, "O8": -1.63, "O9": -1.62, "O10": -1.63, "O11": -1.63, "O12": -1.57, "O13": -1.63, "O14": -1.31, "O15": -1.71, "O16": -1.71, "O17": -1.47, "O18": -1.71, "O19": -1.71, "O20": -1.3, "O21": -1.27, "O22": -1.63, "O23": -1.59, "O24": -1.63, "O25": -1.54, "O26": -1.63, "O27": -1.61, "O28": -1.6, "O29": -1.63, "O30": -1.56, "O31": -1.64, "O32": -1.63, "O33": -1.26, "O34": -1.55, "O35": -1.3, "O36": -1.28}, "mean_basin_volumes_Å3": {"Ca": 12.0, "Nb": 9.9, "Si": 2.8, "O": 15.8}}, "structure": {"cell": {"a": 7.306, "b": 10.432, "c": 10.824, "alpha": 89.8, "beta": 70.73, "gamma": 89.8}, "sites": [["Ca", "1a", 0, 0, 0], ["Ca", "1a", -0.0018, 0.3092, 0.4978], ["Ca", "1a", 0.1333, 0.5187, 0.7359], ["Ca", "1a", 0.2931, 0.018, 0.4012], ["Ca", "1a", 0.3126, 0.2794, 0.8824], ["Ca", "1a", 0.4256, 0.8043, 0.641], ["Ca", "1a", 0.4436, 0.5006, 0.1321], ["Ca", "1a", 0.4965, 0.3196, 0.5091], ["Ca", "1a", 0.4978, -0.0001, 0.0084], ["Ca", "1a", 0.6137, 0.5275, 0.7614], ["Ca", "1a", 0.6419, 0.7834, 0.2421], ["Ca", "1a", 0.9298, 0.4883, 0.1496], ["Ca", "1a", 0.9286, 0.8051, 0.6408], ["Nb", "1a", 0.1225, 0.7888, 0.2523], ["Nb", "1a", 0.8134, 0.0135, 0.3852], ["Nb", "1a", 0.8173, 0.2922, 0.8795], ["Si", "1a", 0.1961, 0.0949, 0.6812], ["Si", "1a", 0.1973, 0.2097, 0.1885], ["Si", "1a", 0.3031, 0.7265, 0.9487], ["Si", "1a", 0.3052, 0.5934, 0.4417], ["Si", "1a", 0.626, 0.22, 0.1957], ["Si", "1a", 0.6253, 0.0736, 0.6994], ["Si", "1a", 0.7377, 0.7104, 0.9608], ["Si", "1a", 0.74, 0.5941, 0.449], ["O", "1a", 0.0008, 0.9033, 0.4271], ["O", "1a", 0.039, 0.1462, 0.816], ["O", "1a", 0.0415, 0.1512, 0.3219], ["O", "1a", 0.1589, 0.6671, 0.087], ["O", "1a", 0.1732, 0.9476, 0.6461], ["O", "1a", 0.1792, 0.3614, 0.1708], ["O", "1a", 0.2013, 0.6813, 0.5669], ["O", "1a", 0.215, 0.1326, 0.0562], ["O", "1a", 0.2227, 0.18, 0.551], ["O", "1a", 0.2535, 0.4454, 0.4746], ["O", "1a", 0.2801, 0.8791, 0.9456], ["O", "1a", 0.284, 0.6411, 0.3038], ["O", "1a", 0.3069, 0.659, 0.815], ["O", "1a", 0.3528, 0.885, 0.2183], ["O", "1a", 0.4002, 0.1731, 0.2197], ["O", "1a", 0.4, 0.1121, 0.714], ["O", "1a", 0.4075, 0.4016, 0.7076], ["O", "1a", 0.5154, 0.6795, 0.9586], ["O", "1a", 0.5405, 0.6178, 0.4106], ["O", "1a", 0.5785, 0.3806, 0.9432], ["O", "1a", 0.5835, 0.9182, 0.4348], ["O", "1a", 0.6391, 0.3709, 0.2113], ["O", "1a", 0.6475, 0.1464, 0.8257], ["O", "1a", 0.6485, 0.9224, 0.708], ["O", "1a", 0.6663, 0.1457, 0.3171], ["O", "1a", 0.7121, 0.6665, 0.5848], ["O", "1a", 0.7341, 0.6257, 0.0879], ["O", "1a", 0.7476, 0.1605, 0.0535], ["O", "1a", 0.7515, 0.8598, 0.9987], ["O", "1a", 0.7567, 0.1285, 0.5544], ["O", "1a", 0.7833, 0.4435, 0.45], ["O", "1a", 0.8726, 0.6637, 0.8191], ["O", "1a", 0.8861, 0.372, 0.7166], ["O", "1a", 0.8895, 0.6664, 0.3215], ["O", "1a", 0.9149, 0.9206, 0.2183], ["O", "1a", 0.9924, 0.3846, 0.9381]], "relaxed_in": "r²SCAN", "starting_structure": "a calculated one from the Materials Project"}, "ground_state": {"method": "r²SCAN", "program": "our DFT code", "energy_above_hull_meV_per_atom": 12, "magnetic_order": "ferromagnetic", "kind_of_order_is_decided_in_this_method": false}, "notes_on_the_results": {"notes": ["The remaining notes are on the crystal's structure and ground state.", "The magnetic order is undecided, since the lowest states are too close to rank with confidence. The spins lie 7.3 Å or more apart and hardly couple, so they would be paramagnetic at all but the lowest temperatures.", "Without a U, the gap in r²SCAN of a compound with moments on an open d shell can be several times too narrow."]}, "run_times": {"this_property": ["Our DFT code, r²SCAN single point with Bader charges (60 atoms, 48 k-points, spin-polarised): 4.1 min on 16 vCPUs (AMD EPYC)."]}}